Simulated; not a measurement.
{"formula": "CsCd(CO3)2", "space_group": "C2/c", "property": "magnetic ground state among collinear orders", "method": {"name": "r²SCAN", "program": "dft", "known_error": "On oxides and halides that come out as metals without a U in our tests, it told rightly whether a magnet has a net moment or is an antiferromagnet in 25 of 44, and gave moments to 32 of 38 that have no magnetic order. Its competing phases and elements may have used any of our builds. Put on one zero, their energies agreed within 0.13 meV per atom in nine of ten, but about one magnetic run in fifty ended in another state."}, "notes": ["The moments are spins alone, and a site's is that within a sphere whose radius is about 0.4 of its atom's shortest bond.", "A label such as O1 counts that element's sites, in the structure's order.", "r²SCAN can give a metal moments that are too large, or that the real one lacks, and can choose the wrong order."], "caution": "Some of these results are doubtful; see the notes after them.", "values": {"magnetic_order": "ferromagnetic", "kind_of_order_is_decided_in_this_method": false, "net_moment_μB_per_formula_unit": 1.0, "magnetisation_T": 0.076, "site_moments_μB": {"O1": 0.11, "O2": 0.11, "O3": 0.1}, "spin_polarisation_at_fermi_level_percent": -100, "whole_band_gap_of_the_insulating_spin_eV": 4.94, "list_of_orders": [{"order": "parallel spins", "energy_meV_per_magnetic_atom": 0}, {"order": "no moments", "energy_meV_per_magnetic_atom": 21}]}, "structure": {"cell": {"a": 9.218, "b": 9.793, "c": 7.634, "beta": 117.17}, "sites": [["Cs", "4e", 0, 0.1076, 0.25], ["Cd", "4e", 0, 0.6452, 0.25], ["C", "8f", 0.21, 0.3942, 0.2197], ["O", "8f", 0.0763, 0.3576, 0.0745], ["O", "8f", 0.1582, 0.1728, 0.7293], ["O", "8f", 0.2138, 0.4992, 0.3218]], "relaxed_in": "r²SCAN", "starting_structure": "a calculated one from the Alexandria database"}, "ground_state": {"method": "r²SCAN", "program": "dft", "energy_above_hull_meV_per_atom": 89}, "notes_on_the_results": {"notes": ["A rougher run with slight opposed spins ended close enough in energy to parallel spins that those may not be the lowest, so the kind of order isn't decided.", "By their coarse meshes of k-points, the list's energies can be several meV off.", "The polarisation is averaged over about 0.1 eV, and is negative since it favours the minority spin.", "This is the lowest state found from 11 collinear starts. The list's distances and energies, per O, are from rougher runs with fewer k-points, on the structure relaxed from parallel spins. With the two compared states relaxed and with the full k-points, the best other state lies 20 meV per O higher. One rougher run, whose opposed spins are slight within the atomic spheres, ended 4.7 meV per O above parallel spins, and isn't counted among the other states. So parallel spins may lead by less or not at all.", "It is a half-metal, with its gap in the majority spin. The crystal's carriers and moments are those of holes in its anions' p bands. A functional without exact exchange spreads such holes too far, and so can a hybrid on the same symmetric structure. A real crystal would probably trap them, on single anions or in bonds between two, and not be a magnetic metal."]}}